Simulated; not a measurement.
{"formula": "Sr2PdAu4Ge3", "space_group": "P-4m2", "property": "relaxed structure and formation energy", "method": {"name": "r²SCAN", "program": "our DFT code", "known_error": "On alloys and other crystals with few anions or none in our tests, it missed measured formation enthalpies by 0.05 eV per atom and volumes by 1.5% on average. Its competing phases and elements may have used any of our builds. Put on one zero, their energies agreed within 0.13 meV per atom in nine of ten, but about one magnetic run in fifty ended in another state."}, "notes": ["A learned potential took the relaxation's first steps, and DFT finished it. No distortion of lower symmetry was looked for, except any that an order of spins or orbitals brings, so the crystal may be unstable against one.", "The values with spin–orbit coupling rest on a further run, with no atom moved. All the others leave it out. In our tests on six compounds, our DFT code and VASP differed by 0.01 eV per atom on average in the coupling's effect on the formation energy.", "The hull is built from a list of measured and predicted phases of these elements, in the same method. Most of those were relaxed by a learned potential and then loosely by DFT, which in a few left the potential's cell as it was.", "In our tests the cohesive energies of 22 transition metals missed by 0.4 eV per atom on average, and a compound carries its elements' errors in proportion.", "The states at the Fermi level are averaged over about 0.1 eV.", "A label such as Au1 counts that element's sites, in the structure's order.", "The formation energy is relative to fcc Sr (ferromagnetic in r²SCAN, unlike the real metal; the moments lower that metal by about 8 meV per Sr atom), fcc Pd (ferromagnetic in r²SCAN, unlike the real metal; the moments lower that metal by about 10 meV per Pd atom), fcc Au and diamond Ge.", "Our list of phases has no other structure of this formula, so none was compared."], "structure": {"cell": {"a": 4.461, "c": 10.756}, "sites": [["Sr", "2g", 0, 0.5, 0.2461], ["Pd", "1a", 0, 0, 0], ["Au", "1c", 0.5, 0.5, 0.5], ["Au", "1d", 0, 0, 0.5], ["Au", "2g", 0, 0.5, 0.861], ["Ge", "1b", 0.5, 0.5, 0], ["Ge", "2g", 0, 0.5, 0.6284]], "relaxed_in": "r²SCAN", "before_relaxation": {"source": "a calculated one from the Alexandria database", "space_group": "P-4m2", "cell": {"a": 4.516, "c": 10.84}, "sites": [["Sr", "2g", 0, 0.5, 0.2461], ["Pd", "1a", 0, 0, 0], ["Au", "1c", 0.5, 0.5, 0.5], ["Au", "1d", 0, 0, 0.5], ["Au", "2g", 0, 0.5, 0.8595], ["Ge", "1b", 0.5, 0.5, 0], ["Ge", "2g", 0, 0.5, 0.6267]]}}, "values": {"formation_energy_eV_per_atom": -0.511, "energy_above_hull_meV_per_atom": 79, "cohesive_energy_eV_per_atom": 3.81, "band_gap_eV": 0.0, "states_at_fermi_level_per_eV_per_atom": 0.43, "unenhanced_sommerfeld_coefficient_mJ_per_K2_per_mol_of_atoms": 1.02, "density_g_per_cm3": 9.99, "volume_Å3_per_atom": 21.4, "magnetic_order": "none", "formation_energy_with_spin_orbit_eV_per_atom": -0.524, "band_gap_with_spin_orbit_eV": 0.0, "states_at_fermi_level_with_spin_orbit_per_eV_per_atom": 0.43, "dimensions_of_bonding": 3, "is_polar": false, "nearest_neighbours_Å": {"Au–Ge": 2.5, "Pd–Au": 2.69, "Sr–Au": 3.36}, "neighbours": {"Sr": "8 Au (4 at 3.36 and 4 at 3.53 Å), 6 Ge (4 at 3.43 and 2 at 3.46 Å) and 2 Pd at 3.46 Å [1 more Ge at 4.11 Å]", "Pd": "4 Au at 2.69 Å, 4 Ge at 3.15 Å and 4 Sr at 3.46 Å [distorted cuboctahedron]", "Au1 and Au2": "4 Ge at 2.62 Å, 4 Au at 3.15 Å and 4 Sr at 3.53 Å", "Au3": "3 Ge (1 at 2.50 and 2 at 2.69 Å), 2 Pd at 2.69 Å and 4 Sr at 3.36 Å", "Ge1": "4 Au at 2.69 Å, 4 Pd at 3.15 Å and 4 Sr at 3.46 Å [distorted cuboctahedron]", "Ge2": "5 Au (1 at 2.50 and 4 at 2.62 Å) and 4 Sr at 3.43 Å [1 more Sr at 4.11 Å]"}, "lowest_mixture_of_other_formulas": [{"formula": "SrAu3Ge", "space_group": "P4/nmm", "share_of_atoms": 0.5, "formation_energy_eV_per_atom": -0.554, "structure_is_from": "the Materials Project"}, {"formula": "Sr3Pd2Au2Ge4", "space_group": "Immm", "share_of_atoms": 0.275, "formation_energy_eV_per_atom": -0.75, "structure_is_from": "OQMD"}, {"formula": "SrAu2Ge2", "space_group": "I4/mmm", "share_of_atoms": 0.125, "formation_energy_eV_per_atom": -0.514, "structure_is_from": "the Materials Project"}, {"formula": "PdGe", "space_group": "Pnma", "share_of_atoms": 0.1, "formation_energy_eV_per_atom": -0.418, "structure_is_from": "the Materials Project"}], "energy_above_that_mixture_meV_per_atom": 79}, "notes_on_the_results": {"notes": ["No lower state came from starting with parallel spins."]}, "run_times": {"relaxation_and_ground_state": ["The learned potential PET-MAD, first guess at the structure, which DFT may not use (10 atoms): 9 s on 4 vCPUs (AMD EPYC).", "Our DFT code, r²SCAN single point, 5 runs (10 atoms): from 11 s (144 k-points, light settings) to 32 s (384 k-points) on 4 vCPUs (Intel Xeon), summing to 1.8 min.", "Our DFT code, r²SCAN relaxation (10 atoms, 196 k-points, 5 steps): 11 s on 16 vCPUs (Intel Xeon).", "Our DFT code, r²SCAN single point with band energies (10 atoms, 200 k-points, bands at 121 k-points): 15 s on 16 vCPUs (Intel Xeon).", "Our DFT code, r²SCAN single point with density of states (10 atoms, 147 k-points, 1,176-point k-mesh for the density of states): 10 s on 16 vCPUs (AMD EPYC).", "Our DFT code, r²SCAN+SOC single point with density of states (10 atoms, 147 k-points, 1,176-point k-mesh for the density of states): 47 s on 16 vCPUs (Intel Xeon).", "Together these used 30 vCPU-minutes."]}}